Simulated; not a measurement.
{"formula": "Y2ScIrGa3Ge2", "space_group": "Amm2", "property": "optical response and colour of a metal", "method": {"name": "r²SCAN", "program": "dft", "known_error": "In our tests on 21 metals, its reflectance near 633 nm missed the measured one by 4 percentage points in the median, but by 19 to 28 in copper, TiN and AuAl₂, and in an earlier test by 38 in VN."}, "notes": ["The spectrum is that of independent particles, without local fields or spin–orbit coupling. The free electrons' damping isn't calculated, but taken as 0.1 eV. The transitions between bands are smeared by 0.1 eV, and their lifetimes, which would smooth peaks and dips, are left out.", "A reflectance is a flat surface's at normal incidence, and the colour is that of its mirror reflection in daylight. They and ε are means over polarisations. The film is free-standing and has that mean ε, and the sunlight is AM1.5G. The sphere is far smaller than the wavelength, and a value for a range is a mean over photon energy. The dip is the lowest clear local minimum from 390 to 750 nm, and its place is only rough.", "The lowest plasmon is taken as the first energy at which ε₁ rises through zero with an ε₂ under 2, or under 5 if that zero is sharp. The strongest peak of energy loss can lie far higher. Over 8 eV ε₁ often grazes zero, so the plasmon can be many eV wide, and another zero could have counted. Its energy hasn't been tested against measurement."], "values": {"unscreened_plasma_energy_of_free_electrons_eV": 2.86, "least_unscreened_plasma_energy_over_polarisations_eV": 2.66, "polarisation_of_plasmon_and_onset": "along a", "lowest_plasmon_eV": 15.39, "interband_onset_eV": null, "reflectance_percent": {"450 nm": 52, "550 nm": 49, "633 nm": 53, "650 nm": 53}, "permittivity_at_633_nm": {"ε1": 11, "ε2": 25}, "dip_in_reflectance": {"wavelength_nm": 560, "reflectance_percent": 49}, "interband_ε2": {"0.5 eV": 23, "0.75 eV": 7.5, "1 eV": 6.8, "1.25 eV": 13, "1.5 eV": 18, "2 eV": 23, "3 eV": 21, "5 eV": 9.4}, "colour_CIELAB": {"L*": 76, "a*": 2, "b*": -2, "C*": 3}, "sunlight_absorbed_by_an_opaque_piece_percent": 51, "daylight_through_a_10_nm_film_percent": 20, "width_of_hyperbolic_range_eV": 0.0, "absorption_of_a_small_sphere_in_water_um2_per_um3": {"400 to 700 nm": 9.1, "700 to 1350 nm": 2.5}, "mean_interband_ε2_from_800_to_2500_nm": 12}, "structure": {"cell": {"a": 4.154, "b": 11.795, "c": 6.929}, "sites": [["Y", "4d", 0, 0.2061, 0], ["Sc", "2a", 0, 0, 0.3861], ["Ir", "2a", 0, 0, 0.7776], ["Ga", "2b", 0.5, 0, 0.0209], ["Ga", "4e", 0.5, 0.1168, 0.6716], ["Ge", "4e", 0.5, 0.1599, 0.292]], "relaxed_in": "r²SCAN", "starting_structure": "a calculated one from the Open Quantum Materials Database"}, "ground_state": {"method": "r²SCAN", "program": "dft", "energy_above_hull_meV_per_atom": 3, "magnetic_order": "none"}, "notes_on_the_results": {"notes": ["The free electrons' plasma energy is 2.86 eV (3.2 along a, 2.7 along b and 2.7 along c). The plasmon is given for light polarised along a, where the crystal conducts best. That polarisation's ε₁ first rises through zero at 0.72 eV, but with an ε₂ of 7.8 that is too damped to count as a plasmon. The lowest zero that is sharp, or has little loss, is the plasmon at 15.39 eV.", "Up to 8 eV, the mean ε₂ of the transitions between bands has local peaks of 26 at 1.8 eV and 26 at 2.6 eV. For light polarised along a, the ε₂ of the transitions between bands is already over 1 at 0.3 eV, the lowest energy that is looked at, so no onset is given. A clear window, in which it stays under 1 just above the plasmon, is looked for only where the plasmon lies under 5 eV.", "At 633 nm, depending on the polarisation, it reflects 57% along a, 48% along b and 52% along c, a contrast of 8 points by the unrounded values.", "Between 0.5 and 5 eV, a small sphere of it in water absorbs with its most prominent peak at 0.70 eV, where its cross-section for each volume is 6.2 μm² per μm³ and ε is −1.2 + 8.3i for the polarisation that absorbs most. By 5 eV that cross-section has risen further, to 54. The sphere's plasmon needs ε₁ near −3.5 and a small ε₂.", "From 3.35 eV to 3.74 eV, ε₁ is negative for one polarisation and positive for another, and that is the widest of several such stretches. But to count as hyperbolic it has to be larger in size than ε₂ in both, and no such range is 0.05 eV wide. Within that stretch it comes nearest at 3.55 eV, where ε is 1.5 + 19i along a, −1.5 + 20i along b and −1.3 + 18i along c."]}, "run_times": {"this_property": ["r²SCAN single point with independent-particle optics (9 atoms, 360 k-points, 180-point k-mesh for the optics, 130 bands, k·p interpolation between the k-points): 1.9 min on 4 vCPUs (AMD EPYC)."]}}